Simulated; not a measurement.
{"formula": "Gd2Te4SO14", "space_group": "P-1", "property": "orbital make-up of the electronic states", "method": {"name": "r²SCAN, with Löwdin's projections of the states", "program": "our DFT code", "known_error": "In our tests on 61 crystals, our DFT code and VASP agreed within 0.05 eV on a centre and 1 point on a share nine times in ten, but another choice of orbitals often changes a share by 10 to 60% of itself, and typically moves a centre by 0.1 eV, or by 0.3 for an early metal's d and 0.7 for a metal's p."}, "notes": ["Our DFT code projects the states on free atoms' orbitals, made orthogonal by Löwdin's method, and our own script averages over energy, so counts and shares are approximate.", "A shell's centre is the mean energy of the middle 80% of its filled states, over all its element's atoms, and its marks are the means around their 10% and 90% points. Its count includes its share of the bonds, so a formally empty shell has one too.", "What a shell has below the lowest energy that is counted, as in the 2s bands of N, O and F, is left out, so its count can be short.", "r²SCAN puts Gd's filled 4f states about 3 eV too high, and its empty ones too low.", "Energies are from the valence-band top, and states are counted down to −12 eV, or −17 for Te 5s. A shell may have gaps between its marks, so its centre is a mean and needn't be a level. Weight in a distant band can pull a mark far out, and the centre too.", "The shares of the highest filled and the lowest empty state are means over any states that are degenerate with them. Those within 0.3 eV can differ, since a flatter band nearby can outweigh that state.", "The rest of the states lies in shells that aren't named, such as most elements' outer s, or in no orbital, as between the atoms. Most metals' empty p shells aren't projected on, so their neighbours' counts and shares take in part of that weight.", "The d shell of Gd is wide enough to take in part of the neighbours' states, so its weight in the filled states can be too high.", "These states are calculated without spin–orbit coupling, which would split Gd 4f and Te 5p.", "The remaining notes are on the crystal's structure and ground state.", "The gap in r²SCAN is typically 20 to 30% too narrow, by our tests.", "r²SCAN can choose the wrong magnetic order, or give one to a crystal that really has none."], "caution": "The crystal's structure or ground state is in some doubt; see the notes after the results.", "values": {"filled_shells": {"Gd 5d": {"electrons_per_atom": 1.1, "centre_eV": -3.14, "lower_mark_eV": -6.5, "upper_mark_eV": -1.1}, "Gd 4f": {"electrons_per_atom": 7.1, "centre_eV": -2.51, "lower_mark_eV": -2.8, "upper_mark_eV": -1.9}, "Te 5s": {"electrons_per_atom": 1.4, "centre_eV": -7.88, "lower_mark_eV": -10.4, "upper_mark_eV": -0.9}, "Te 5p": {"electrons_per_atom": 1.9, "centre_eV": -4.04, "lower_mark_eV": -6.5, "upper_mark_eV": -1.1}, "S 3p": {"electrons_per_atom": 1.2, "centre_eV": -6.16, "lower_mark_eV": -6.6, "upper_mark_eV": -3.5}, "O 2p": {"electrons_per_atom": 4.9, "centre_eV": -2.54, "lower_mark_eV": -6.2, "upper_mark_eV": -0.6}}, "shares_within_0.3_eV_of_the_valence_band_top_percent": {"O 2p": 81, "Te 5s": 8, "Te 5p": 8, "Gd 5d": 1, "Gd 4f": 1, "the rest": 2}, "shares_within_0.3_eV_of_the_conduction_band_bottom_percent": {"Te 5p": 57, "O 2p": 17, "Gd 4f": 6, "Gd 5d": 4, "Te 5s": 1, "the rest": 15}, "shares_of_the_highest_filled_state_percent": {"O 2p": 75, "Te 5s": 11, "Te 5p": 10, "Gd 5d": 1, "Gd 4f": 1, "the rest": 2}, "shares_of_the_lowest_empty_state_percent": {"Te 5p": 58, "O 2p": 18, "Gd 5d": 5, "Gd 4f": 2, "Te 5s": 1, "the rest": 16}}, "structure": {"cell": {"a": 6.893, "b": 9.419, "c": 10.004, "alpha": 90.07, "beta": 72.78, "gamma": 88.22}, "sites": [["Gd", "2i", 0.1324, 0.197, 0.4189], ["Gd", "2i", 0.2594, 0.9761, 0.7198], ["Te", "2i", 0.1261, 0.2523, 0.0432], ["Te", "2i", 0.2599, 0.8933, 0.2153], ["Te", "2i", 0.4281, 0.6371, 0.8592], ["Te", "2i", 0.4432, 0.6951, 0.458], ["S", "2i", 0.0213, 0.4541, 0.7169], ["O", "2i", 0.0193, 0.9222, 0.3661], ["O", "2i", 0.0344, 0.3823, 0.5832], ["O", "2i", 0.0828, 0.1221, 0.1921], ["O", "2i", 0.0879, 0.4057, 0.2794], ["O", "2i", 0.09, 0.6293, 0.1621], ["O", "2i", 0.1822, 0.1157, 0.9045], ["O", "2i", 0.2197, 0.8051, 0.5629], ["O", "2i", 0.2304, 0.4791, 0.7228], ["O", "2i", 0.2254, 0.7804, 0.8864], ["O", "2i", 0.3671, 0.1631, 0.5599], ["O", "2i", 0.3895, 0.7317, 0.2813], ["O", "2i", 0.3987, 0.0238, 0.2913], ["O", "2i", 0.4207, 0.2543, 0.0451], ["O", "2i", 0.4453, 0.3137, 0.3258]], "relaxed_in": "r²SCAN", "starting_structure": "a measured one from the Crystallography Open Database"}, "ground_state": {"method": "r²SCAN", "program": "our DFT code", "energy_above_hull_meV_per_atom": 0, "magnetic_order": "ferrimagnetic", "kind_of_order_is_decided_in_this_method": false}, "notes_on_the_results": {"notes": ["The remaining notes are on the crystal's structure and ground state.", "The magnetic order is undecided, since the lowest states are too close to rank with confidence. Its opposed Gd moments are equal, as in an antiferromagnet, and it counts as ferrimagnetic only because no symmetry relates their sites."]}, "run_times": {"this_property": ["Our DFT code, r²SCAN single point with density of states (42 atoms, 36 k-points, 324-point k-mesh for the density of states, spin-polarised): 8.0 min on 16 vCPUs (AMD EPYC)."]}}